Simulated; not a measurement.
{"material": "amorphous Ti₆₁Ta₃₃Nb₆ oxide", "nominal_atomic_percent": {"Nb": 1.88, "O": 68.7, "Ta": 10.33, "Ti": 19.09}, "how_its_cells_were_made": "The learned potential PET-MAD-S 1.6 cooled 6 melts of about 99 atoms (starting temperature 3800 to 4500 K) at 83 to 98 K/ps, with its pressure corrected to DFT's, to 45% of their starting temperature, and then to 300 K in a few ps. VASP, in r²SCAN+rVV10 without spin, then relaxed each glass's atoms and volume at 0 K. Springs kept the hot anions from pairing. So fast a quench leaves more disorder than a real glass has, and the composition may really crystallise or unmix.", "cell": "Number 5 of 6. One cell's values scatter about the glass's.", "atoms_in_the_cell": {"Nb": 2, "O": 68, "Ta": 10, "Ti": 19}, "structure": {"method": "A learned potential's quench, last relaxed in r²SCAN+rVV10 by our DFT code.", "cubic_cell_side_angstrom": 10.744, "positions_angstrom": {"Nb": [[3.62, 2.05, 6.38], [10.18, 6.66, 10.69]], "O": [[9.13, 8.59, 5.12], [1.91, 3.3, 8.13], [7.54, 3.86, 2.95], [5.79, 3.87, 10.35], [3.16, 1.87, 10.12], [6.8, 5.86, 1.52], [8.08, 2.6, 9.63], [2.07, 8.89, 1.16], [8.13, 0.1, 9.27], [5.57, 5.16, 7.94], [9.05, 7.06, 1.59], [6.15, 1.48, 1.48], [10.03, 9.36, 8.33], [5.78, 6.71, 9.96], [4.6, 2.81, 8.01], [7.0, 8.84, 0.25], [4.94, 10.27, 8.6], [2.9, 8.69, 3.79], [1.57, 8.44, 7.35], [1.55, 7.01, 5.37], [0.77, 0.86, 0.89], [5.57, 7.95, 2.47], [7.5, 10.52, 6.63], [3.86, 2.35, 4.41], [4.04, 8.96, 6.09], [9.17, 5.0, 0.33], [0.89, 6.37, 1.0], [3.27, 4.75, 9.84], [3.75, 6.5, 1.02], [8.55, 7.35, 9.34], [0.97, 7.39, 9.49], [1.11, 2.28, 3.21], [4.87, 10.28, 3.35], [7.88, 9.51, 2.89], [0.57, 10.34, 3.16], [9.17, 1.7, 1.87], [10.21, 4.15, 2.48], [10.0, 6.82, 6.78], [9.59, 0.42, 4.88], [10.63, 5.4, 8.99], [10.51, 1.06, 7.52], [3.34, 1.38, 1.97], [2.76, 0.63, 7.67], [10.01, 8.99, 0.31], [9.64, 3.22, 7.78], [4.46, 10.12, 0.22], [6.31, 8.4, 8.14], [3.67, 4.06, 6.16], [4.27, 6.58, 4.67], [10.28, 2.76, 5.15], [3.58, 8.09, 9.65], [7.73, 6.78, 3.65], [1.76, 1.97, 5.79], [6.32, 8.98, 5.11], [7.84, 4.88, 8.68], [7.12, 2.29, 7.38], [1.92, 3.52, 1.21], [1.23, 10.26, 5.74], [2.13, 4.58, 3.83], [2.77, 6.01, 7.36], [4.51, 4.09, 2.08], [1.63, 10.25, 9.55], [0.14, 3.02, 10.31], [7.23, 1.12, 4.15], [4.98, 0.77, 6.19], [7.36, 6.6, 6.55], [9.61, 5.48, 4.37], [0.84, 4.71, 6.16]], "Ta": [[5.36, 8.67, 9.86], [0.85, 6.61, 7.62], [5.25, 5.33, 0.7], [7.5, 2.06, 2.62], [2.87, 5.63, 5.3], [8.05, 10.1, 4.75], [5.69, 9.85, 6.79], [0.14, 2.57, 1.46], [3.14, 3.05, 2.82], [0.85, 10.22, 7.8]], "Ti": [[3.86, 4.59, 8.06], [9.35, 4.03, 9.49], [0.19, 4.16, 4.28], [7.04, 6.53, 8.32], [0.49, 2.98, 6.92], [8.7, 6.86, 5.36], [6.49, 3.5, 8.66], [7.34, 8.02, 2.01], [3.3, 0.23, 9.42], [4.75, 8.5, 3.97], [8.54, 1.49, 8.1], [2.11, 3.32, 10.04], [8.55, 5.44, 2.59], [0.53, 0.86, 4.53], [8.78, 9.22, 9.7], [2.3, 8.76, 5.46], [2.39, 7.39, 0.21], [0.61, 9.91, 1.41], [4.75, 0.31, 1.79]]}}, "density": {"method": "The volume that VASP's r²SCAN+rVV10 gave after the learned potential's quench.", "known_error": "It was 4% from the measured density (root mean square) in 45 oxide glasses and dense films.", "g_per_cm3": 5.35}, "thermal_conductivity": {"method": "Calculated by the harmonic theory of Allen and Feldman, in r²SCAN+rVV10 without spin, by our plane-wave PAW DFT code. That relaxed the cell's atoms again at its volume, to 0.003 eV/Å, and found its force constants by perturbation theory, at 500 eV and Γ. They were interpolated to 4×4×4 wavevectors, with the long-ranged forces of the Born charges. A mode's diffusivity sums its couplings to the others by the heat flux, and we gave that sum's delta function a Gaussian's standard deviation of 1.2 meV, which is four spacings of the lower half of the modes. The modes have Bose–Einstein statistics, and the structure is frozen at every temperature. Anharmonicity, the long free paths of sound waves, any electrons' heat and a film's interfaces are left out.", "known_error": "It usually reads low, and it failed its check on films. For about 55 bulk oxide glasses at room temperature, it gave a median 0.8 of the measured value, and 0.65 to 1.1 for eight in ten. About a quarter of those were measured as diffusivities, which we multiplied by our own heat capacities. For 19 oxide and nitride films the median was 0.8 too, but that range was 0.5 to 1.6, and it predicted the changes between one laboratory's films no better than assuming none. In–Zn and In–Ga–Zn oxides read 0.45 to 0.75, and no oxide of Hf or Zr could be checked. Other temperatures are nearly unchecked, and the cold values can be much lower still, as Si₃N₄'s was at 100 K.", "at_300_k_w_per_m_k": 0.874, "along_x_y_and_z_at_300_k_w_per_m_k": [0.876, 0.938, 0.808], "by_temperature_w_per_m_k": {"100 K": 0.404, "150 K": 0.581, "200 K": 0.71, "250 K": 0.805, "300 K": 0.874, "400 K": 0.964, "500 K": 1.02, "600 K": 1.05}}, "dielectric_response": {"method": "Perturbation theory in r²SCAN+rVV10 by our DFT code, on a shifted 2×2×2 mesh, with the ions' part from the harmonic modes at Γ. One soft mode can dominate that part in a cell.", "known_error": "These weren't themselves checked against measurements. In 356 oxide cells both constants were a median 2% above those of a method in VASP, whose static constant erred by about 25% against measured oxides. That one was 1.6 to 1.8 times too high for five of nine films with much La or Zr, and only 0.4 to 0.6 of the four highest measured constants, those of Nb₂O₅, SrTa₂O₆, LaLuO₃ and a bismuth borate.", "electronic_dielectric_constant": 5.01, "static_dielectric_constant": 28.1, "mean_born_charges_e": {"Nb": 6.28, "O": -2.6, "Ta": 6.38, "Ti": 5.28}}, "run_times": ["r²SCAN+rVV10 relaxation, perturbation theory with a field and Allen–Feldman sums in our DFT code (99 atoms): 567 s on 16 vCPUs (AMD EPYC)."]}